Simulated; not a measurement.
{"formula": "Cs4Ca3InCl12", "space_group": "Im-3m", "property": "band gap", "method": {"name": "HSE06, without phonons or spin–orbit coupling", "program": "dft", "known_error": "We have no test on such magnets, and in our tests on 44 magnetic insulators of 3d metals HSE06 missed the measured gap by 0.7 eV on average."}, "notes": ["HSE06 with spin–orbit coupling isn't set up here for magnets.", "Spin–orbit coupling, which is left out, may change this gap.", "The remaining notes are on the crystal's structure and ground state.", "r²SCAN+rVV10 can choose the wrong magnetic order, or give one to a crystal that really has none."], "structure": {"cell": {"a": 10.762}, "sites": [["Cs", "8c", 0.25, 0.25, 0.25], ["Ca", "6b", 0, 0.5, 0.5], ["In", "2a", 0, 0, 0], ["Cl", "12d", 0.25, 0, 0.5], ["Cl", "12e", 0.2512, 0, 0]], "relaxed_in": "r²SCAN+rVV10", "starting_structure": "a calculated one from the Alexandria database"}, "values": {"band_gap_eV": 1.02, "gap_type": null, "least_direct_gap_eV": null, "band_gap_with_spin_orbit_eV": null, "sizes_of_the_largest_moments_within_atomic_spheres_μB": {"In": 0.33}}, "ground_state": {"method": "r²SCAN+rVV10", "program": "dft", "energy_above_hull_meV_per_atom": 47, "band_gap_eV": 0.48, "magnetic_order": "antiferromagnetic"}, "notes_on_the_results": {"notes": ["Whether the gap is direct is left open, since the calculated cell, of 40 atoms, is nearly 8 copies of a smaller one, whose bands it folds together."]}, "run_times": {"this_property": ["HSE06 single point with band energies (40 atoms, 4 k-points, bands at 7 k-points, spin-polarised): 1.8 min on 32 vCPUs (Intel Xeon)."]}}